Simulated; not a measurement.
{"formula": "HfMnB4", "space_group": "P6/mmm", "property": "Bader charges", "method": {"name": "r²SCAN, with Bader's analysis of the density", "program": "our DFT code", "known_error": "In our tests on over 100 crystals, our DFT code's and VASP's mean charges of an element differed by 0.01 e in the median, and by about 0.3 e at most, in perchlorates, where our DFT code's match a calculation with all the electrons."}, "notes": ["A Bader charge is not an oxidation state: in a salt it's usually smaller, and in an alloy it also counts how the atoms share the space.", "Our own script averages the atoms' charges, and gives any maximum of the density on a bond between two like atoms of a non-metal or metalloid to those atoms.", "Electrons between the atoms, as in an electride, count as an atom's unless the density has a maximum there.", "The values leave out spin–orbit coupling.", "The remaining notes are on the crystal's structure and ground state.", "r²SCAN can give a metal moments that are too large, or that the real one lacks, and can choose the wrong order."], "values": {"mean_charges_e": {"Hf": 1.67, "Mn": 0.99, "B": -0.67}, "mean_basin_volumes_Å3": {"Hf": 11.2, "Mn": 8.7, "B": 8.3}}, "structure": {"cell": {"a": 3.082, "c": 6.459}, "sites": [["Hf", "1a", 0, 0, 0], ["Mn", "1b", 0, 0, 0.5], ["B", "4h", "1/3", "2/3", 0.268]], "relaxed_in": "r²SCAN", "starting_structure": "a calculated one from the Open Quantum Materials Database"}, "ground_state": {"method": "r²SCAN", "program": "our DFT code", "energy_above_hull_meV_per_atom": 30, "magnetic_order": "antiferromagnetic"}, "run_times": {"this_property": ["Our DFT code, r²SCAN single point with Bader charges (12 atoms, 1,024 k-points, spin-polarised): 20 s on 16 vCPUs (AMD EPYC)."]}}